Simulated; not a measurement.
{"formula": "SbOF3", "space_group": "P4_2/mnm", "property": "relaxed structure and formation energy", "method": {"name": "r²SCAN+rVV10", "program": "dft", "known_error": "On crystals of molecules or chains in our tests, it missed measured formation enthalpies by 0.07 eV per atom and volumes by 3% on average; but in 131 F-rich crystals, r²SCAN+rVV10, mostly without a U, made every volume smaller than the measured one, by 6% on average. Its competing phases and elements may have used any of our builds. Put on one zero, their energies agreed within 0.13 meV per atom in nine of ten, but about one magnetic run in fifty ended in another state."}, "notes": ["The values with spin–orbit coupling rest on a further run, with no atom moved. All the others leave it out.", "The hull is built from a list of measured and predicted phases of these elements, in the same method. Most of those were relaxed by a learned potential and then loosely by DFT, which in a few left the potential's cell as it was.", "A label such as F1 counts that element's sites, in the structure's order.", "The formation energy is relative to rhombohedral Sb, O₂ molecules and F₂ molecules.", "The gap of a halide in r²SCAN+rVV10 is typically 25 to 35% too narrow, by our tests."], "structure": {"cell": {"a": 8.369, "c": 3.716}, "sites": [["Sb", "4f", 0.1426, 0.1426, 0], ["O", "4g", 0.3789, 0.6211, 0], ["F", "4g", 0.1032, 0.8968, 0], ["F", "8i", 0.124, 0.3638, 0]], "relaxed_in": "r²SCAN+rVV10", "before_relaxation": {"source": "a calculated one from the Materials Project", "space_group": "P-42_1m", "cell": {"a": 9.312, "c": 3.776}, "sites": [["Sb", "4e", 0.1301, 0.6301, 0.2425], ["O", "4e", 0.1108, 0.6108, 0.7425], ["F", "4e", 0.4064, 0.9064, 0.7576], ["F", "8f", 0.1069, 0.831, 0.2439]]}}, "values": {"formation_energy_eV_per_atom": -2.127, "energy_above_hull_meV_per_atom": 52, "cohesive_energy_eV_per_atom": 3.79, "band_gap_eV": 2.92, "gap_is_direct": false, "least_direct_gap_eV": 3.19, "density_g_per_cm3": 4.97, "volume_Å3_per_atom": 13.01, "magnetic_order": "none", "formation_energy_with_spin_orbit_eV_per_atom": -2.118, "band_gap_with_spin_orbit_eV": 2.93, "least_direct_gap_with_spin_orbit_eV": 3.2, "dimensions_of_bonding": 1, "is_polar": false, "nearest_neighbours_Å": {"Sb–F": 1.86, "Sb–O": 1.88}, "neighbours": {"Sb": "4 F (2 at 1.86 and 2 at 2.08 Å) and 2 O at 1.88 Å", "O": "2 Sb at 1.88 Å (164° apart)", "F1": "2 Sb at 2.08 Å (108° apart)", "F2": "1 Sb at 1.86 Å"}, "shortest_distances_of_other_pairs_Å": {"Sb–Sb": 3.38}, "lowest_mixture_of_other_formulas": [{"formula": "SbF5", "space_group": "I4/m", "share_of_atoms": 0.6, "formation_energy_eV_per_atom": -2.438, "structure_is_by_analogy": true}, {"formula": "SbO2F", "space_group": "P2_1/c", "share_of_atoms": 0.4, "formation_energy_eV_per_atom": -1.791, "structure_is_from": "our own calculations"}], "energy_above_that_mixture_meV_per_atom": 52}, "notes_on_the_results": {"notes": ["DFT reaches this structure both by itself and after a learned potential has taken the relaxation's first steps. No distortion of lower symmetry was looked for, except any that an order of spins or orbitals brings, so the crystal may be unstable against one.", "The crystal's relaxation began in space group P-42_1m with 20 atoms in the primitive cell, and ended within 0.03 Å of the higher symmetry of space group P4_2/mnm.", "Through its 2 O and 4 F, Sb shares an edge with 1 Sb, and corners with 2 Sb (Sb–O–Sb 164°).", "The strongest bonds, judged by their lengths, form chains, and the shortest contact between those is F–F at 2.86 Å.", "Another structure of this formula, one built by analogy with a form of IOF₃, in space group P2_12_12_1, whose strongest bonds, judged by their lengths, form a three-dimensional network, lies 46 meV per atom below the crystal. That structure has a formation energy of −2.173 eV per atom and 12.8 Å³ per atom, and is listed with 20 atoms in its primitive cell. On its own mesh of k-points, that structure's gap is 3.0 eV in r²SCAN+rVV10.", "No moments survive from a start with parallel spins.", "The band gap is indirect, from Z to Γ. The least direct gap lies at Γ."]}, "run_times": {"relaxation_and_ground_state": ["r²SCAN+rVV10 single point, 3 runs (20 atoms): from 6 s (24 k-points) to 28 s (32 k-points, spin-polarised) on 4 vCPUs (Intel Xeon), summing to 55 s.", "r²SCAN+rVV10 relaxation, 4 runs (20 atoms): from 12 s (24 k-points, 8 steps) to 53 s (32 k-points, 9 steps) on 4 vCPUs, summing to 1.8 min.", "r²SCAN+rVV10 single point with band energies, 2 runs (20 atoms, 32 k-points): 8 s (bands at 6 k-points) and 24 s (bands at 34 k-points) on 4 vCPUs.", "r²SCAN+rVV10+SOC single point with band energies (20 atoms, 24 k-points, bands at 8 k-points): 55 s on 4 vCPUs (Intel Xeon Platinum 8488C).", "Together these used 17 vCPU-minutes."]}}